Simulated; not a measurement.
{"material": "amorphous Ge₄₄Se₃₈Te₁₈", "nominal_atomic_percent": {"Ge": 44.0, "Se": 38.0, "Te": 18.0}, "how_its_cells_were_made": "A learned potential (a NEP) cooled 6 melts of about 100 atoms (starting temperature 1200 K) at 0.7 K/ps, under 0.3 GPa, and another, PET-MAD, annealed them. VASP, in r²SCAN+rVV10 without spin, then relaxed each glass's atoms and volume at 0 K. The melts were cooled under a load, which was chosen to bring six trial glasses near their measured densities. So fast a quench leaves more disorder than a real glass has, and the composition may really crystallise or unmix.", "cell": "Number 3 of 6. One cell's values scatter about the glass's.", "atoms_in_the_cell": {"Ge": 44, "Se": 38, "Te": 18}, "structure": {"method": "A learned potential's quench, last relaxed in r²SCAN+rVV10 by our DFT code.", "cubic_cell_side_angstrom": 14.244, "positions_angstrom": {"Ge": [[11.11, 13.36, 12.25], [2.94, 8.24, 4.66], [8.74, 12.51, 4.17], [4.41, 7.86, 9.92], [13.34, 2.74, 11.15], [4.95, 10.13, 12.38], [11.22, 1.42, 3.87], [14.14, 10.2, 1.88], [1.68, 7.31, 7.96], [4.77, 11.59, 4.93], [5.87, 7.93, 3.73], [9.29, 4.57, 7.45], [5.57, 4.62, 1.08], [11.99, 9.86, 3.23], [12.7, 0.8, 9.65], [10.89, 9.57, 14.06], [13.02, 6.38, 11.44], [2.28, 4.68, 5.4], [8.28, 11.77, 12.78], [13.11, 4.42, 3.89], [9.12, 2.0, 2.7], [8.07, 2.79, 13.74], [8.01, 7.31, 0.73], [7.41, 9.1, 10.0], [3.43, 2.23, 13.27], [2.06, 12.68, 2.85], [13.89, 11.21, 11.91], [1.79, 13.44, 0.5], [14.23, 6.39, 0.78], [5.06, 1.54, 7.49], [6.71, 2.91, 6.09], [11.39, 9.76, 5.69], [13.39, 1.03, 2.51], [2.1, 3.92, 1.88], [9.89, 6.33, 3.81], [4.7, 10.94, 8.2], [7.76, 2.47, 9.95], [5.29, 13.66, 13.66], [10.23, 4.79, 11.37], [9.72, 11.14, 8.29], [1.57, 1.56, 8.38], [13.56, 6.36, 5.5], [4.35, 1.39, 11.02], [1.9, 7.46, 11.95]], "Se": [[8.9, 0.76, 0.7], [10.99, 6.72, 12.64], [6.59, 11.95, 0.32], [4.01, 13.56, 3.84], [13.64, 13.74, 11.52], [1.34, 3.09, 10.18], [6.65, 11.29, 10.68], [10.33, 2.84, 12.64], [2.95, 6.02, 9.95], [4.82, 1.27, 0.78], [5.64, 10.35, 3.15], [2.25, 10.33, 2.37], [14.17, 8.19, 10.55], [6.12, 7.75, 11.63], [14.05, 8.64, 14.22], [11.69, 7.63, 2.5], [3.68, 4.57, 13.54], [2.89, 2.38, 6.52], [8.5, 9.33, 13.34], [12.12, 10.93, 7.59], [0.31, 5.24, 7.39], [6.36, 0.23, 11.7], [3.06, 10.44, 6.17], [11.41, 10.82, 11.85], [8.55, 2.1, 7.54], [0.44, 8.42, 5.26], [0.53, 2.7, 3.87], [7.49, 5.18, 5.86], [13.85, 0.58, 7.55], [9.62, 8.79, 9.49], [3.14, 9.77, 10.55], [3.21, 12.64, 12.96], [0.51, 5.32, 12.79], [1.78, 6.39, 2.27], [5.25, 3.08, 9.51], [8.34, 8.2, 3.03], [3.62, 6.52, 6.47], [11.4, 3.43, 5.24]], "Te": [[8.7, 4.42, 1.76], [3.06, 13.93, 9.47], [11.21, 7.21, 6.37], [6.38, 12.53, 6.72], [13.67, 12.28, 0.26], [1.01, 1.59, 14.12], [5.97, 8.41, 7.88], [10.35, 13.94, 9.66], [8.06, 5.21, 10.03], [8.83, 10.22, 5.74], [10.77, 13.7, 5.52], [7.01, 1.3, 4.03], [12.45, 4.55, 1.33], [14.08, 13.12, 4.1], [12.13, 4.74, 9.54], [4.32, 3.98, 3.46], [5.3, 7.4, 1.06], [10.44, 11.55, 1.98]]}}, "density": {"method": "The volume that VASP's r²SCAN+rVV10 gave after the learned potential's quench.", "known_error": "It was about 4% under the measured density in 32 chalcogenide glasses and films.", "g_per_cm3": 4.88}, "thermal_conductivity": {"method": "Calculated by the harmonic theory of Allen and Feldman, in r²SCAN+rVV10 without spin, by our plane-wave PAW DFT code. That relaxed the cell's atoms again at its volume, to 0.003 eV/Å, and found its force constants by perturbation theory, at 300 eV and Γ. They were interpolated to 4×4×4 wavevectors, with the long-ranged forces of the Born charges. A mode's diffusivity sums its couplings to the others by the heat flux, and we gave that sum's delta function a Gaussian's standard deviation of 0.37 meV, which is four spacings of the lower half of the modes. The modes have Bose–Einstein statistics, and the structure is frozen at every temperature. Anharmonicity, the long free paths of sound waves, any electrons' heat and a film's interfaces are left out.", "known_error": "It usually reads low, and it failed its check on changes. For about 35 chalcogenide glasses and films at room temperature, it gave a median of about 0.75 of the measured value, and 0.6 to 1.15 for eight in ten. Most bulk selenides read about 0.7, as did Ge₂Sb₂Te₅, the best-measured film, while one laboratory's films and two Te-rich glasses mostly read high. It followed the changes among bulk Ge–Ga–Se glasses, but among like tellurides it did worse than assuming none. Other temperatures are unchecked, and many such glasses soften or crystallise below 600 K.", "at_300_k_w_per_m_k": 0.163, "along_x_y_and_z_at_300_k_w_per_m_k": [0.172, 0.157, 0.159], "by_temperature_w_per_m_k": {"100 K": 0.148, "150 K": 0.156, "200 K": 0.16, "250 K": 0.162, "300 K": 0.163, "400 K": 0.164, "500 K": 0.164, "600 K": 0.164}}, "dielectric_response": {"method": "Perturbation theory in r²SCAN+rVV10 by our DFT code, on one shifted k-point, with the ions' part from the harmonic modes at Γ. One soft mode can dominate that part in a cell.", "known_error": "These weren't checked against measurements, and defect levels in a quenched cell's gap can inflate them. In 99 chalcogenide cells the electronic constant was a median 6% above that of a method in VASP, and the static one 9%. In this cell, the program warned that the k-points may be too few for this response.", "electronic_dielectric_constant": 12.2, "static_dielectric_constant": 21.5, "mean_born_charges_e": {"Ge": 2.31, "Se": -1.98, "Te": -1.47}}, "run_times": ["r²SCAN+rVV10 relaxation, perturbation theory with a field and Allen–Feldman sums in our DFT code (100 atoms): 1,025 s on 16 vCPUs (AMD EPYC)."]}